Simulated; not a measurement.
{"material": "amorphous Si₀.₉Mg₀.₁O₁.₉ on InSb", "family": "amorphous insulators on silicon, germanium and other cubic channels", "design": {"channel": "InSb", "host": "Si", "guest": "Mg", "share": 0.1, "nitrogen": 0}, "what": "one cell of amorphous Si₀.₉Mg₀.₁O₁.₉", "formula": "Mg4O76Si36", "method": "Quenched from the melt with the learned potential PET-MAD, which also gave the vibrations, and relaxed with its cell in r²SCAN (our DFT code). The gap with vibrations is from one snapshot, so its difference from the gap at rest is noisy. A gap is at Γ. It passes over one filled level for every 20 anions, and up to as many empty ones that are spread over fewer than ten atoms. The optical permittivity is from r²SCAN in VASP.", "check_against_measurements": {"summary": "This method failed its check, against internal photoemission from one group on 12 channels and photoemission from seven groups on silicon. Between channels, a change in the insulator's conduction edge over the channel's valence edge was 0.68 eV off (root mean square), where 0.5 was allowed and predicting no change gives 0.70. A change of insulator was 0.69 eV off for electrons, against 0.64, and 0.87 for holes, against 0.92. Without silica, both were about twice as far off as predicting no change. Against internal photoemission, the conduction edges of insulators other than silica lay 0.5 eV too low on silicon, on average, and 0.5 eV too high on germanium. Barriers for holes were 0.7 eV too high on average, and Al₂O₃'s and HfO₂'s on silicon 0.9 to 2.3 eV too high. Nine of the alloy channels weren't compared, SiGe among them. The channel's gap, which the barrier for electrons subtracts, is unchecked, as are the density, the permittivity and the bonds.", "properties": {}}, "caveats": ["By our own rule, a cell is partly crystallised if its cations' strongest Bragg peak is over half a perfect crystal's. Glassy ones have 0.15 to 0.4 of it, and some lie between.", "The hybrid's gaps of these glasses can miss those of real films by about 2 eV either way. Silica's is 9.9 eV against a measured 8.9 (Afanas'ev and Stesmans, 2000)."], "quench_ps": 13.8, "partly_crystallised": false, "density_g_cm3": 2.407, "optical_permittivity_zz": 2.243, "gap_ev": {"r2scan": 5.136, "hse06": 6.252, "dielectric_dependent_pbe0": 9.028, "dielectric_dependent_pbe0_with_vibrations": 8.587}, "cations": {"Mg": {"anions_around": 4.5, "median_bond_angstrom": 2.049}, "Si": {"anions_around": 4.0, "median_bond_angstrom": 1.623}}, "largest_force_left_ev_angstrom": 0.046, "structure_from_learned_potential": {"lattice_angstrom": [[11.731, 0.0, 0.0], [0.0, 11.731, 0.0], [0.0, 0.0, 11.731]], "sites_fractional": [["Si", 0.4992, 0.472, 0.4352], ["O", 0.5437, 0.3484, 0.9679], ["O", 0.8463, 0.7223, 0.208], ["O", 0.5012, 0.4649, 0.5743], ["O", 0.345, 0.6049, 0.6603], ["O", 0.9965, 0.9375, 0.1889], ["Si", 0.7889, 0.7867, 0.319], ["Mg", 0.577, 0.7631, 0.1916], ["O", 0.1841, 0.3829, 0.5904], ["Si", 0.704, 0.0345, 0.304], ["O", 0.2445, 0.6711, 0.0521], ["O", 0.0418, 0.329, 0.3396], ["Si", 0.4262, 0.4089, 0.9285], ["Si", 0.3814, 0.9891, 0.9692], ["O", 0.4167, 0.1712, 0.2491], ["O", 0.7038, 0.2095, 0.043], ["O", 0.3898, 0.5085, 0.0151], ["Si", 0.103, 0.8621, 0.2233], ["O", 0.7441, 0.0458, 0.6804], ["O", 0.5861, 0.0271, 0.2357], ["Si", 0.3113, 0.6052, 0.3479], ["Si", 0.1708, 0.2638, 0.6559], ["O", 0.8361, 0.4052, 0.3989], ["O", 0.0703, 0.7298, 0.246], ["Si", 0.6569, 0.2805, 0.9331], ["Si", 0.2178, 0.8006, 0.0079], ["O", 0.9655, 0.5301, 0.2602], ["O", 0.8005, 0.9325, 0.3129], ["O", 0.0436, 0.2023, 0.642], ["O", 0.0561, 0.1171, 0.4333], ["O", 0.3926, 0.9502, 0.3224], ["O", 0.965, 0.3134, 0.8738], ["O", 0.1225, 0.2018, 0.9878], ["O", 0.0757, 0.1421, 0.2246], ["Si", 0.1049, 0.1019, 0.5654], ["Si", 0.4624, 0.5389, 0.6874], ["O", 0.1675, 0.918, 0.3318], ["O", 0.2445, 0.2331, 0.3655], ["O", 0.2099, 0.2602, 0.7857], ["Si", 0.1125, 0.2109, 0.3347], ["Si", 0.3568, 0.6035, 0.1089], ["O", 0.6519, 0.2682, 0.396], ["Si", 0.2911, 0.8725, 0.3762], ["O", 0.1063, 0.9761, 0.6169], ["O", 0.3164, 0.8685, 0.9424], ["O", 0.0143, 0.495, 0.4813], ["Si", 0.6116, 0.897, 0.9527], ["Mg", 0.0505, 0.0629, 0.0782], ["O", 0.8881, 0.9085, 0.7825], ["O", 0.7951, 0.1296, 0.2407], ["Mg", 0.9483, 0.0442, 0.3007], ["Si", 0.8598, 0.9408, 0.916], ["Si", 0.2422, 0.2155, 0.9117], ["Si", 0.8768, 0.6078, 0.749], ["O", 0.9202, 0.2566, 0.0912], ["Si", 0.6472, 0.7221, 0.7662], ["O", 0.6691, 0.0623, 0.4353], ["O", 0.2221, 0.5457, 0.4338], ["Si", 0.9772, 0.7292, 0.9534], ["Si", 0.9285, 0.7717, 0.5382], ["Si", 0.7952, 0.919, 0.6812], ["O", 0.2993, 0.5462, 0.223], ["Si", 0.2252, 0.6435, 0.7209], ["O", 0.302, 0.0913, 0.9181], ["O", 0.7435, 0.3488, 0.2106], ["O", 0.215, 0.5963, 0.8447], ["O", 0.4378, 0.5885, 0.3989], ["O", 0.7524, 0.3732, 0.8933], ["O", 0.5058, 0.9824, 0.9148], ["O", 0.2792, 0.8769, 0.5135], ["O", 0.4246, 0.3674, 0.3802], ["O", 0.8742, 0.739, 0.4169], ["O", 0.0983, 0.7949, 0.9397], ["O", 0.9927, 0.6387, 0.0604], ["O", 0.3959, 0.0078, 0.1055], ["O", 0.6183, 0.2061, 0.6088], ["Si", 0.9649, 0.4407, 0.3661], ["O", 0.445, 0.4544, 0.7979], ["O", 0.7545, 0.6418, 0.8003], ["Si", 0.7051, 0.173, 0.7104], ["Si", 0.8556, 0.3547, 0.8015], ["O", 0.3286, 0.3132, 0.9518], ["O", 0.9379, 0.0359, 0.9674], ["O", 0.9694, 0.6444, 0.8454], ["O", 0.8704, 0.8947, 0.5672], ["O", 0.8846, 0.4711, 0.7334], ["O", 0.6937, 0.8242, 0.6837], ["O", 0.6239, 0.478, 0.3729], ["O", 0.1929, 0.8795, 0.1189], ["O", 0.0824, 0.4149, 0.0391], ["O", 0.8756, 0.8147, 0.9776], ["O", 0.8973, 0.6757, 0.6315], ["O", 0.4534, 0.6875, 0.1383], ["O", 0.7244, 0.9673, 0.9129], ["Si", 0.1662, 0.8529, 0.5917], ["Si", 0.7139, 0.378, 0.3435], ["O", 0.2995, 0.742, 0.3358], ["O", 0.4594, 0.1661, 0.4608], ["O", 0.2317, 0.1608, 0.5812], ["O", 0.6583, 0.764, 0.3288], ["Si", 0.0195, 0.3044, 0.0008], ["O", 0.6196, 0.8675, 0.0821], ["Si", 0.5966, 0.1739, 0.4787], ["Si", 0.3834, 0.2367, 0.3668], ["Si", 0.1399, 0.5031, 0.5355], ["Mg", 0.1388, 0.5494, 0.9769], ["O", 0.8134, 0.2588, 0.7118], ["O", 0.6367, 0.1918, 0.8291], ["O", 0.5934, 0.7808, 0.8768], ["O", 0.5574, 0.6366, 0.7072], ["Si", 0.7926, 0.2378, 0.1434], ["O", 0.0653, 0.7854, 0.5239], ["O", 0.127, 0.5895, 0.6389], ["Si", 0.4473, 0.0379, 0.2279], ["Si", 0.9652, 0.6529, 0.1982], ["O", 0.207, 0.7824, 0.7021]]}, "structure_after_r2scan": {"lattice_angstrom": [[11.592, -0.064, 0.294], [-0.064, 11.786, 0.313], [0.294, 0.313, 11.753]], "sites_fractional": [["Si", 0.5006, 0.4705, 0.4351], ["O", 0.5348, 0.3498, 0.9739], ["O", 0.8497, 0.7186, 0.2187], ["O", 0.5053, 0.4713, 0.5741], ["O", 0.3452, 0.606, 0.6541], ["O", 0.9979, 0.9441, 0.195], ["Si", 0.7839, 0.7845, 0.3232], ["Mg", 0.5671, 0.7426, 0.1971], ["O", 0.1823, 0.3839, 0.5798], ["Si", 0.7005, 0.0309, 0.3032], ["O", 0.2737, 0.6781, 0.0513], ["O", 0.0532, 0.3322, 0.3494], ["Si", 0.4189, 0.4063, 0.9273], ["Si", 0.3863, 0.0022, 0.9624], ["O", 0.4411, 0.1827, 0.2475], ["O", 0.6922, 0.2125, 0.0539], ["O", 0.3578, 0.4912, 0.0173], ["Si", 0.1042, 0.8654, 0.2219], ["O", 0.7569, 0.0553, 0.6974], ["O", 0.5952, 0.028, 0.2216], ["Si", 0.3142, 0.6123, 0.3457], ["Si", 0.1675, 0.2627, 0.6464], ["O", 0.8379, 0.3921, 0.4035], ["O", 0.0712, 0.7329, 0.2527], ["Si", 0.6498, 0.2814, 0.9398], ["Si", 0.2301, 0.8026, 0.0065], ["O", 0.9716, 0.5291, 0.2687], ["O", 0.7954, 0.9291, 0.3131], ["O", 0.0408, 0.1959, 0.6407], ["O", 0.0587, 0.1139, 0.4344], ["O", 0.395, 0.9621, 0.3097], ["O", 0.9602, 0.3114, 0.8585], ["O", 0.1148, 0.2011, 0.9759], ["O", 0.0686, 0.1518, 0.2252], ["Si", 0.1063, 0.0999, 0.5646], ["Si", 0.4649, 0.5461, 0.6838], ["O", 0.1711, 0.9174, 0.3252], ["O", 0.2509, 0.2257, 0.3506], ["O", 0.2088, 0.262, 0.7728], ["Si", 0.115, 0.2118, 0.3317], ["Si", 0.3699, 0.5905, 0.1086], ["O", 0.6527, 0.2614, 0.4027], ["Si", 0.2966, 0.8757, 0.3647], ["O", 0.1132, 0.9732, 0.6171], ["O", 0.3292, 0.8786, 0.9415], ["O", 0.0079, 0.4933, 0.4888], ["Si", 0.5941, 0.8901, 0.9567], ["Mg", 0.0302, 0.0767, 0.0801], ["O", 0.8866, 0.9027, 0.7902], ["O", 0.7961, 0.1296, 0.2438], ["Mg", 0.9492, 0.0435, 0.3117], ["Si", 0.8612, 0.9303, 0.9253], ["Si", 0.2374, 0.2129, 0.8978], ["Si", 0.8736, 0.6173, 0.7601], ["O", 0.9156, 0.2469, 0.0787], ["Si", 0.6416, 0.7274, 0.7706], ["O", 0.6564, 0.0519, 0.434], ["O", 0.216, 0.5672, 0.4379], ["Si", 0.9915, 0.7228, 0.9577], ["Si", 0.9252, 0.7833, 0.5407], ["Si", 0.7996, 0.9267, 0.6891], ["O", 0.2955, 0.5511, 0.2273], ["Si", 0.2227, 0.6394, 0.7193], ["O", 0.2997, 0.0921, 0.9022], ["O", 0.7508, 0.3483, 0.2121], ["O", 0.218, 0.5949, 0.8461], ["O", 0.4397, 0.5857, 0.3924], ["O", 0.7486, 0.3741, 0.8961], ["O", 0.5132, 0.9932, 0.9039], ["O", 0.2831, 0.8723, 0.502], ["O", 0.4249, 0.3651, 0.3895], ["O", 0.8632, 0.748, 0.4287], ["O", 0.1155, 0.7875, 0.9361], ["O", 0.0079, 0.6361, 0.0702], ["O", 0.3976, 0.0401, 0.0933], ["O", 0.6101, 0.1876, 0.6144], ["Si", 0.9684, 0.4368, 0.3753], ["O", 0.4475, 0.462, 0.7997], ["O", 0.7476, 0.6492, 0.812], ["Si", 0.7007, 0.1775, 0.7151], ["Si", 0.849, 0.3612, 0.7959], ["O", 0.3228, 0.3068, 0.9392], ["O", 0.9328, 0.032, 0.9668], ["O", 0.9671, 0.6464, 0.8523], ["O", 0.8759, 0.9089, 0.5705], ["O", 0.8792, 0.4839, 0.7355], ["O", 0.693, 0.8356, 0.6902], ["O", 0.6285, 0.473, 0.37], ["O", 0.1955, 0.877, 0.1141], ["O", 0.0732, 0.413, 0.0223], ["O", 0.8915, 0.8082, 0.9901], ["O", 0.8963, 0.6902, 0.6419], ["O", 0.4959, 0.6231, 0.1297], ["O", 0.7229, 0.9437, 0.9383], ["Si", 0.167, 0.8512, 0.585], ["Si", 0.7177, 0.3719, 0.3454], ["O", 0.3198, 0.7497, 0.32], ["O", 0.4531, 0.1592, 0.4643], ["O", 0.2323, 0.1645, 0.5723], ["O", 0.6514, 0.7588, 0.3274], ["Si", 0.0137, 0.3042, 0.9836], ["O", 0.5567, 0.8593, 0.0849], ["Si", 0.5904, 0.1627, 0.4839], ["Si", 0.3895, 0.235, 0.3651], ["Si", 0.1335, 0.5075, 0.5387], ["Mg", 0.1722, 0.537, 0.991], ["O", 0.8005, 0.2764, 0.7039], ["O", 0.633, 0.1961, 0.8374], ["O", 0.5773, 0.7792, 0.8796], ["O", 0.5588, 0.6451, 0.7031], ["Si", 0.7885, 0.2371, 0.144], ["O", 0.0642, 0.7923, 0.5177], ["O", 0.1221, 0.5821, 0.6473], ["Si", 0.4567, 0.0507, 0.2135], ["Si", 0.9712, 0.6531, 0.2052], ["O", 0.2025, 0.7765, 0.6952]]}, "run_times": ["r²SCAN and HSE06 on the channel's crystal in our DFT code (8 atoms): 59 s on 16 vCPUs (AMD EPYC).", "melt, quench and vibrations of the glass with PET-MAD, 6 runs (116 atoms): 1,085 to 1,237 s each on 4 vCPUs (Intel Xeon).", "r²SCAN relaxation of the glass in our DFT code, 6 runs (116 atoms): 180 to 485 s each on 16 vCPUs (AMD EPYC, Intel Xeon).", "levels of the glass in our DFT code, once with HSE06 and twice with dielectric-dependent PBE0, 6 runs (116 atoms): 208 to 313 s each on 16 vCPUs (AMD EPYC).", "melt and quench of the insulator on the channel with PET-MAD, 10 runs (303 atoms): 1,390 to 2,011 s each on 16 vCPUs (AMD EPYC).", "r²SCAN relaxation of the stack in our DFT code, 10 runs (303 atoms): 459 to 1,261 s each on 16 vCPUs (AMD EPYC, Intel Xeon)."]}